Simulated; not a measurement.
{"material": "Pt₅Ga₃ on AlN(10-10)", "family": "contacts to nitride semiconductors", "design": {"semiconductor": "AlN", "face": "(10-10)", "contact": "Pt5Ga3"}, "name": "Pt₅Ga₃ on AlN(10-10)", "semiconductor": "AlN", "semiconductor_face": "(10-10)", "contact": "Pt5Ga3", "contact_structure": "relaxed from COD 1523253", "contact_space_group": "Cmmm", "spin": "none, so any magnetic order is left out", "terminating_element": null, "segregated_element": null, "method": "Periodic cells of alternating semiconductor and contact, each with two interfaces and its own orientation of the contact, which takes the strain. The learned potential PET-MAD chose each cell's endings and arrangement. Our DFT code then relaxed all but the semiconductor's middle in r²SCAN (PAW, 480 eV). A barrier joins r²SCAN's Fermi level to the bulk's HSE06 band edges through the electrostatic potential in that middle, with spin–orbit coupling in the valence edge. It and the interface energy are means of the cell's two interfaces. The interface energy is against the bulk semiconductor and the strained contact, whose strain energy is the learned potential's, at the chemical potentials given, which are in the middle of any range that is left free, and against the pure element for any added atoms. That with no reservoir has each cell at the potentials that favour it least, of those that the two crystals allow. A relaxation has settled once its forces are under 0.12 eV/Å and the next step promises under 0.03 eV, or once they are under 0.35 eV/Å and two steps have gained under 0.03 eV.", "check_against_measurements": {"summary": "This method failed its comparison with measurements on such contacts. Against published electron barriers of 13 contacts on GaN and AlN, it was 1.16 eV off (root mean square), though studies of n-type and p-type layers differ by more than that among themselves. Within one study, the difference between two contacts was 1.00 eV off, which is worse than the 0.42 eV of predicting none. AlGaN₂, BN, most compounds and interface energies are unchecked. That comparison came before the search was made to favour stoichiometric faces, and a rerun of most of its cases was still worse than predicting none. The calculated gaps of GaN and AlN are 3.15 and 5.61 eV, against a measured 3.43 (Liu et al., MRS Proceedings) and 6.02 (Physical Review B 82, 075208, 2010). So these values are this method's, and aren't known to be a real contact's.", "properties": {}}, "notes": ["with one cell, the barrier is that of the arrangement found, and another search could give a different one", "every interface is clean and at 0 K; the search lets the outer 3 to 4 Å of each crystal mix, which for a reactive metal can take up most or all of the contact, as that may be only 11 Å thick", "the search is short and can miss the lowest arrangement, and the barriers have no image lowering or band bending", "the k-mesh is shifted to leave out the zone's centre, so states at a band's very edge aren't sampled; a negative barrier means that the Fermi level lies in the band, and its size is rough", "VASP supplied the band edges' small steps from the k-mesh to the true extrema, and the spin–orbit shift", "in choosing the cells, any more or less N than a stoichiometric face has was priced at whichever end of the semiconductor's range of chemical potentials favours it least"], "electron_barrier_eV": 2.99, "hole_barrier_eV": 2.62, "hse06_band_gap_eV": 5.61, "interface_energy_J_per_m2": 1.88, "interface_energy_with_no_reservoir_J_per_m2": 2.04, "values_are": "means over the cells", "cells_without_a_result": 0, "barrier_standard_error_eV": 0.27, "barrier_standard_error_is": "from the 0.27 eV by which such a contact's cells usually scatter", "chemical_potentials_against_the_elements_eV": {"Al": -1.63, "N": -1.63, "Pt": -0.47, "Ga": -0.78}, "cells": [{"contact_face": "(001)", "contact_strains_percent": [6.8, -3.8], "area_angstrom2": 61.8, "formula": "Al72Ga22N72Pt34", "electron_barrier_eV": 2.99, "hole_barrier_eV": 2.62, "interface_energy_J_per_m2": 1.88, "k_mesh": [4, 4, 1], "largest_force_eV_per_angstrom": 0.109, "relaxation_settled": true, "thickest_mixed_layer_angstrom": 0.0, "contact_atoms": 56, "contact_atoms_over_3.6_angstrom_from_the_semiconductors": 40, "structure_from_the_learned_potential": {"lattice_angstrom": [[3.106, 4.974, 0.0], [-9.318, 4.974, 0.0], [1.552, -2.469, 38.487]], "species": ["Pt", "Pt", "Pt", "Pt", "Ga", "Ga", "Pt", "Pt", "Ga", "Ga", "Pt", "Pt", "Pt", "Pt", "Ga", "Ga", "N", "Al", "Al", "Al", "Al", "N", "N", "N", "N", "Al", "N", "Al", "Al", "Al", "N", "N", "Al", "Al", "N", "N", "N", "N", "Al", "Al", "N", "N", "N", "Al", "Al", "N", "Al", "Al", "Al", "N", "Al", "N", "Al", "N", "Al", "N", "Al", "N", "Al", "N", "Al", "N", "Al", "N", "Al", "N", "Al", "N", "Al", "N", "Al", "N", "Al", "N", "Al", "N", "Al", "N", "Al", "N", "Al", "N", "Al", "N", "Al", "N", "Al", "N", "Al", "N", "Al", "N", "Al", "N", "Al", "N", "Al", "N", "Al", "N", "Al", "N", "Al", "N", "Al", "N", "Al", "N", "Al", "N", "Al", "N", "Al", "N", "Al", "N", "Al", "N", "Al", "N", "Al", "N", "Al", "N", "Al", "N", "Al", "N", "Al", "Al", "N", "Al", "Al", "N", "N", "N", "Al", "Al", "N", "N", "N", "N", "Al", "Al", "N", "N", "Al", "Al", "Al", "N", "Al", "N", "N", "N", "N", "Al", "Al", "Al", "Al", "N", "Ga", "Ga", "Pt", "Pt", "Pt", "Pt", "Ga", "Ga", "Pt", "Pt", "Ga", "Ga", "Pt", "Pt", "Pt", "Pt", "Ga", "Ga", "Ga", "Ga", "Pt", "Pt", "Pt", "Pt", "Pt", "Pt", "Pt", "Pt", "Ga", "Ga", "Pt", "Pt", "Ga", "Ga", "Ga", "Ga", "Pt", "Pt", "Pt", "Pt"], "cartesian_positions_angstrom": [[0.124, 5.488, -15.434], [-4.541, 8.062, -15.586], [0.956, 1.949, -15.407], [-6.05, 5.544, -15.464], [-2.151, 6.971, -15.372], [2.347, 4.08, -15.361], [-3.828, 4.079, -15.084], [-1.415, 3.066, -14.845], [-7.873, 5.022, -13.661], [-4.355, 6.094, -13.601], [-1.859, 5.448, -13.45], [2.054, 5.498, -13.392], [-3.05, 8.246, -13.238], [-6.564, 7.29, -13.188], [-3.208, 2.394, -13.121], [0.208, 2.75, -13.028], [-3.091, 3.078, -11.245], [-0.004, 5.038, -11.226], [-3.024, 4.969, -11.218], [-6.224, 5.032, -11.18], [3.02, 4.907, -11.177], [-0.001, 3.161, -11.165], [-6.236, 8.01, -11.161], [-3.082, 8.149, -11.105], [-4.614, 5.584, -10.383], [-4.642, 7.477, -10.349], [-7.823, 5.566, -10.343], [-1.54, 7.49, -10.322], [-1.551, 2.507, -10.318], [-7.786, 7.453, -10.3], [-1.53, 5.598, -10.278], [1.525, 5.599, -10.274], [-4.645, 4.992, -8.532], [-7.778, 4.967, -8.517], [-4.662, 8.049, -8.54], [-4.645, 3.1, -8.53], [-1.553, 3.092, -8.527], [1.541, 3.079, -8.517], [-1.544, 4.988, -8.484], [1.537, 4.976, -8.481], [-6.214, 5.568, -7.653], [-3.106, 5.584, -7.628], [-0.004, 0.594, -7.623], [-3.101, 7.484, -7.63], [-6.213, 7.469, -7.629], [-0.002, 5.581, -7.602], [-3.104, 2.507, -7.615], [-0.007, 2.493, -7.613], [-3.107, 4.991, -5.826], [-3.105, 3.094, -5.83], [-0.0, 4.986, -5.813], [-0.002, 3.088, -5.83], [-6.211, 4.989, -5.833], [-3.106, 8.064, -5.838], [0.001, 0.009, -5.822], [-6.212, 8.056, -5.838], [-4.659, 2.501, -4.931], [-1.553, 5.576, -4.931], [-1.553, 2.501, -4.931], [1.553, 5.576, -4.931], [-4.659, 7.475, -4.931], [-4.659, 5.576, -4.931], [1.553, 2.501, -4.931], [-7.765, 5.576, -4.931], [-1.553, 4.988, -3.138], [-1.553, 3.089, -3.138], [1.553, 4.988, -3.138], [1.553, 3.089, -3.138], [-4.659, 4.988, -3.138], [-4.659, 3.089, -3.138], [-7.765, 4.988, -3.138], [-4.659, 8.062, -3.138], [-3.106, 2.501, -2.242], [0.0, 5.576, -2.242], [0.0, 2.501, -2.242], [0.0, 0.602, -2.242], [-3.106, 7.475, -2.242], [-3.106, 5.576, -2.242], [-6.212, 7.475, -2.242], [-6.212, 5.576, -2.242], [0.0, 4.988, -0.448], [0.0, 3.089, -0.448], [0.0, 0.014, -0.448], [-6.212, 8.062, -0.448], [-3.106, 4.988, -0.448], [-3.106, 3.089, -0.448], [-6.212, 4.988, -0.448], [-3.106, 8.062, -0.448], [-1.553, 2.501, 0.448], [1.553, 5.576, 0.448], [1.553, 2.501, 0.448], [-7.765, 5.576, 0.448], [-4.659, 2.501, 0.448], [-1.553, 5.576, 0.448], [-4.659, 7.475, 0.448], [-4.659, 5.576, 0.448], [1.553, 4.988, 2.242], [1.553, 3.089, 2.242], [-7.765, 4.988, 2.242], [-4.659, 8.062, 2.242], [-1.553, 4.988, 2.242], [-1.553, 3.089, 2.242], [-4.659, 4.988, 2.242], [-4.659, 3.089, 2.242], [0.0, 2.501, 3.138], [0.0, 0.602, 3.138], [-6.212, 7.475, 3.138], [-6.212, 5.576, 3.138], [-3.106, 2.501, 3.138], [0.0, 5.576, 3.138], [-3.106, 7.475, 3.138], [-3.106, 5.576, 3.138], [0.0, 0.014, 4.931], [-6.212, 8.062, 4.931], [-6.212, 4.988, 4.931], [-3.106, 8.062, 4.931], [0.0, 4.988, 4.931], [0.0, 3.089, 4.931], [-3.106, 4.988, 4.931], [-3.106, 3.089, 4.931], [1.553, 2.5, 5.813], [-7.766, 5.576, 5.83], [-4.658, 7.47, 5.821], [-4.659, 5.571, 5.838], [-1.554, 2.506, 5.826], [1.554, 5.582, 5.83], [-4.658, 2.503, 5.834], [-1.553, 5.578, 5.838], [-7.77, 4.982, 7.612], [1.556, 4.995, 7.615], [1.554, 3.097, 7.601], [-4.658, 4.984, 7.628], [-1.546, 4.999, 7.63], [-4.661, 8.056, 7.622], [-1.55, 3.099, 7.628], [-4.658, 3.083, 7.653], [-6.225, 7.465, 8.48], [0.012, 2.504, 8.485], [-6.222, 5.568, 8.516], [0.002, 0.609, 8.526], [0.015, 5.59, 8.53], [-3.108, 5.565, 8.539], [-3.117, 7.456, 8.517], [-3.09, 2.508, 8.531], [-6.235, 8.09, 10.271], [0.028, 3.114, 10.278], [-6.23, 4.97, 10.3], [-6.206, 9.971, 10.316], [0.017, 5.006, 10.323], [-3.159, 8.056, 10.341], [-3.086, 4.993, 10.349], [-3.056, 3.101, 10.382], [-1.526, 5.666, 11.104], [-4.68, 5.528, 11.16], [-7.762, 5.653, 11.163], [-4.741, 7.399, 11.176], [-4.668, 2.548, 11.177], [-1.467, 2.487, 11.217], [-7.762, 7.531, 11.225], [1.572, 5.569, 11.244], [-7.559, 5.251, 13.027], [1.467, 4.886, 13.122], [-5.009, 4.819, 13.188], [-1.498, 5.764, 13.238], [-5.709, 7.999, 13.392], [-0.307, 2.975, 13.451], [-2.802, 3.614, 13.602], [-3.21, 7.519, 13.659], [0.147, 0.598, 14.853], [-2.271, 1.598, 15.082], [-5.418, 6.573, 15.355], [-0.599, 4.497, 15.375], [-4.49, 3.066, 15.46], [-6.805, 4.435, 15.403], [-2.986, 5.59, 15.59], [1.677, 3.013, 15.436], [-2.872, 3.612, 17.321], [-7.625, 6.107, 17.263], [1.657, 5.084, 17.154], [-3.131, 7.561, 17.31], [-0.467, 2.665, 17.15], [-5.049, 5.288, 17.462], [-0.782, 5.937, 17.402], [-5.591, 8.488, 17.217], [0.04, 0.608, 19.24], [-4.602, 3.079, 19.238], [-2.163, 2.033, 19.247], [-6.937, 4.322, 19.243], [-0.636, 4.198, 19.246], [-5.288, 7.014, 19.246], [1.654, 3.048, 19.25], [-2.908, 5.566, 19.244], [-2.876, 3.612, 21.166], [-7.625, 6.114, 21.217], [1.656, 5.091, 21.333], [-3.131, 7.566, 21.176], [-0.469, 2.664, 21.343], [-5.045, 5.285, 21.023], [-0.79, 5.941, 21.09], [-5.59, 8.494, 21.272]]}, "structure_relaxed_in_r2scan": {"lattice_angstrom": [[3.106, 4.974, 0.0], [-9.318, 4.974, 0.0], [1.573, -2.459, 38.6]], "species": ["Pt", "Pt", "Pt", "Pt", "Ga", "Ga", "Pt", "Pt", "Ga", "Ga", "Pt", "Pt", "Pt", "Pt", "Ga", "Ga", "N", "Al", "Al", "Al", "Al", "N", "N", "N", "N", "Al", "N", "Al", "Al", "Al", "N", "N", "Al", "Al", "N", "N", "N", "N", "Al", "Al", "N", "N", "N", "Al", "Al", "N", "Al", "Al", "Al", "N", "Al", "N", "Al", "N", "Al", "N", "Al", "N", "Al", "N", "Al", "N", "Al", "N", "Al", "N", "Al", "N", "Al", "N", "Al", "N", "Al", "N", "Al", "N", "Al", "N", "Al", "N", "Al", "N", "Al", "N", "Al", "N", "Al", "N", "Al", "N", "Al", "N", "Al", "N", "Al", "N", "Al", "N", "Al", "N", "Al", "N", "Al", "N", "Al", "N", "Al", "N", "Al", "N", "Al", "N", "Al", "N", "Al", "N", "Al", "N", "Al", "N", "Al", "N", "Al", "N", "Al", "N", "Al", "N", "Al", "Al", "N", "Al", "Al", "N", "N", "N", "Al", "Al", "N", "N", "N", "N", "Al", "Al", "N", "N", "Al", "Al", "Al", "N", "Al", "N", "N", "N", "N", "Al", "Al", "Al", "Al", "N", "Ga", "Ga", "Pt", "Pt", "Pt", "Pt", "Ga", "Ga", "Pt", "Pt", "Ga", "Ga", "Pt", "Pt", "Pt", "Pt", "Ga", "Ga", "Ga", "Ga", "Pt", "Pt", "Pt", "Pt", "Pt", "Pt", "Pt", "Pt", "Ga", "Ga", "Pt", "Pt", "Ga", "Ga", "Ga", "Ga", "Pt", "Pt", "Pt", "Pt"], "cartesian_positions_angstrom": [[0.124, 5.481, -15.534], [-4.556, 8.074, -15.547], [0.945, 1.984, -15.454], [-6.046, 5.58, -15.412], [-2.145, 6.987, -15.389], [2.317, 4.09, -15.462], [-3.824, 4.115, -15.128], [-1.445, 3.031, -14.819], [-7.906, 4.978, -13.687], [-4.277, 6.064, -13.577], [-1.765, 5.436, -13.461], [2.053, 5.474, -13.456], [-3.015, 8.225, -13.227], [-6.523, 7.146, -13.127], [-3.245, 2.445, -13.1], [0.241, 2.737, -13.037], [-3.09, 3.091, -11.228], [-0.022, 5.037, -11.218], [-2.999, 4.982, -11.22], [-6.225, 5.078, -11.185], [3.0, 4.907, -11.21], [-0.002, 3.158, -11.172], [-6.244, 8.005, -11.143], [-3.074, 8.195, -11.096], [-4.596, 5.605, -10.38], [-4.636, 7.499, -10.355], [-7.842, 5.564, -10.339], [-1.54, 7.507, -10.317], [-1.552, 2.501, -10.324], [-7.796, 7.454, -10.299], [-1.529, 5.616, -10.25], [1.515, 5.595, -10.271], [-4.642, 5.005, -8.544], [-7.782, 4.973, -8.529], [-4.66, 8.055, -8.531], [-4.644, 3.112, -8.519], [-1.553, 3.096, -8.524], [1.539, 3.083, -8.509], [-1.545, 4.993, -8.484], [1.535, 4.981, -8.491], [-6.214, 5.572, -7.656], [-3.106, 5.589, -7.621], [-0.006, 0.595, -7.62], [-3.1, 7.489, -7.631], [-6.213, 7.471, -7.633], [-0.001, 5.583, -7.596], [-3.104, 2.508, -7.618], [-0.008, 2.494, -7.615], [-3.108, 4.992, -5.827], [-3.104, 3.094, -5.827], [-0.0, 4.986, -5.814], [-0.002, 3.087, -5.827], [-6.211, 4.991, -5.839], [-3.106, 8.066, -5.833], [0.0, 0.009, -5.824], [-6.212, 8.056, -5.835], [-4.659, 2.501, -4.931], [-1.553, 5.576, -4.931], [-1.553, 2.501, -4.931], [1.553, 5.576, -4.931], [-4.659, 7.475, -4.931], [-4.659, 5.576, -4.931], [1.553, 2.501, -4.931], [-7.765, 5.576, -4.931], [-1.553, 4.988, -3.138], [-1.553, 3.089, -3.138], [1.553, 4.988, -3.138], [1.553, 3.089, -3.138], [-4.659, 4.988, -3.138], [-4.659, 3.089, -3.138], [-7.765, 4.988, -3.138], [-4.659, 8.062, -3.138], [-3.106, 2.501, -2.242], [0.0, 5.576, -2.242], [0.0, 2.501, -2.242], [0.0, 0.602, -2.242], [-3.106, 7.475, -2.242], [-3.106, 5.576, -2.242], [-6.212, 7.475, -2.242], [-6.212, 5.576, -2.242], [0.0, 4.988, -0.448], [0.0, 3.089, -0.448], [0.0, 0.014, -0.448], [-6.212, 8.062, -0.448], [-3.106, 4.988, -0.448], [-3.106, 3.089, -0.448], [-6.212, 4.988, -0.448], [-3.106, 8.062, -0.448], [-1.553, 2.501, 0.448], [1.553, 5.576, 0.448], [1.553, 2.501, 0.448], [-7.765, 5.576, 0.448], [-4.659, 2.501, 0.448], [-1.553, 5.576, 0.448], [-4.659, 7.475, 0.448], [-4.659, 5.576, 0.448], [1.553, 4.988, 2.242], [1.553, 3.089, 2.242], [-7.765, 4.988, 2.242], [-4.659, 8.062, 2.242], [-1.553, 4.988, 2.242], [-1.553, 3.089, 2.242], [-4.659, 4.988, 2.242], [-4.659, 3.089, 2.242], [0.0, 2.501, 3.138], [0.0, 0.602, 3.138], [-6.212, 7.475, 3.138], [-6.212, 5.576, 3.138], [-3.106, 2.501, 3.138], [0.0, 5.576, 3.138], [-3.106, 7.475, 3.138], [-3.106, 5.576, 3.138], [0.0, 0.014, 4.931], [-6.212, 8.062, 4.931], [-6.212, 4.988, 4.931], [-3.106, 8.062, 4.931], [0.0, 4.988, 4.931], [0.0, 3.089, 4.931], [-3.106, 4.988, 4.931], [-3.106, 3.089, 4.931], [1.553, 2.5, 5.813], [-7.766, 5.576, 5.824], [-4.658, 7.47, 5.823], [-4.659, 5.571, 5.832], [-1.555, 2.506, 5.826], [1.555, 5.582, 5.824], [-4.657, 2.505, 5.838], [-1.552, 5.581, 5.831], [-7.77, 4.982, 7.612], [1.558, 4.996, 7.614], [1.555, 3.098, 7.593], [-4.658, 4.987, 7.629], [-1.544, 5.004, 7.627], [-4.662, 8.057, 7.618], [-1.55, 3.104, 7.619], [-4.658, 3.088, 7.654], [-6.226, 7.469, 8.487], [0.011, 2.508, 8.479], [-6.223, 5.572, 8.504], [0.003, 0.611, 8.52], [0.019, 5.6, 8.514], [-3.105, 5.569, 8.526], [-3.12, 7.461, 8.525], [-3.086, 2.519, 8.54], [-6.245, 8.085, 10.265], [0.028, 3.132, 10.243], [-6.238, 4.971, 10.293], [-6.205, 9.965, 10.319], [0.019, 5.023, 10.312], [-3.177, 8.056, 10.333], [-3.078, 5.016, 10.348], [-3.037, 3.122, 10.375], [-1.515, 5.712, 11.086], [-4.685, 5.523, 11.135], [-7.761, 5.65, 11.165], [-4.758, 7.398, 11.203], [-4.666, 2.596, 11.179], [-1.44, 2.5, 11.214], [-7.782, 7.529, 11.212], [1.575, 5.583, 11.222], [-7.512, 5.231, 13.028], [1.425, 4.94, 13.094], [-4.962, 4.67, 13.118], [-1.452, 5.748, 13.216], [-5.701, 7.973, 13.445], [-0.203, 2.96, 13.453], [-2.715, 3.59, 13.565], [-3.234, 7.479, 13.677], [0.122, 0.556, 14.808], [-2.257, 1.642, 15.112], [-5.432, 6.595, 15.452], [-0.581, 4.518, 15.378], [-4.476, 3.113, 15.402], [-6.803, 4.49, 15.446], [-2.985, 5.611, 15.538], [1.69, 3.013, 15.522], [-2.91, 3.601, 17.329], [-7.828, 6.032, 17.242], [1.692, 5.12, 17.05], [-3.114, 7.562, 17.259], [-0.489, 2.76, 17.228], [-4.909, 5.238, 17.477], [-0.818, 5.97, 17.401], [-5.526, 8.421, 17.341], [-0.321, 0.374, 19.293], [-4.864, 3.016, 19.293], [-2.271, 2.161, 19.295], [-6.959, 4.7, 19.293], [-0.403, 4.305, 19.292], [-5.304, 6.88, 19.294], [1.604, 2.696, 19.29], [-2.812, 5.372, 19.292], [-2.907, 3.607, 21.258], [-7.825, 6.039, 21.343], [1.697, 5.13, 21.538], [-3.11, 7.57, 21.33], [-0.483, 2.77, 21.357], [-4.909, 5.24, 21.112], [-0.82, 5.972, 21.186], [-5.521, 8.426, 21.245]]}}], "notes_on_the_results": {"notes": ["the search could add or remove atoms at the chemical potentials given, as if from a reservoir, and the interface energy includes what that gained; had the two crystals been their only source, with pure elements left over, the same cells would give 2.04 J/m², or less if those elements reacted in turn"]}, "run_times": ["structure search with the learned potential PET-MAD (200 atoms): 820 s on 16 vCPUs (Intel Xeon).", "r²SCAN relaxation in our DFT code (200 atoms): 469 s on 16 vCPUs (Intel Xeon).", "r²SCAN single point in our DFT code (200 atoms): 1,761 s on 16 vCPUs (Intel Xeon)."]}